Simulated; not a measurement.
{"formula": "BaSr2Ga", "space_group": "I4/mmm", "property": "electric field gradients and quadrupole couplings", "method": {"name": "r²SCAN", "program": "dft", "known_error": "In our tests on 74 crystals, 83 quadrupole couplings of various elements lay typically 10% from the measured ones, and within 25% four times in five, though small ones can be far off."}, "notes": ["The gradients are for atoms at rest. Vzz is the tensor's principal value of largest size. A coupling is the size of eQVzz/h, for the isotope's tabulated quadrupole moment Q (Stone, IAEA, INDC(NDS)-0833, 2021). A site's number counts its element's sites in the structure's order."], "caution": "Some of these results are doubtful; see the notes after them.", "values": {"sites": {"Ba": {"Vzz_1e21_V_per_m2": 3.32, "asymmetry": 0.0, "isotope": "137Ba", "quadrupole_coupling_size_MHz": 19.0, "highest_NQR_line_MHz": 9.48}, "Sr1": {"Vzz_1e21_V_per_m2": 0.57, "asymmetry": 0.23, "isotope": "87Sr", "quadrupole_coupling_size_MHz": 4.17, "highest_NQR_line_MHz": 0.692}, "Sr2": {"Vzz_1e21_V_per_m2": 0.74, "asymmetry": 0.0, "isotope": "87Sr", "quadrupole_coupling_size_MHz": 5.44, "highest_NQR_line_MHz": 0.906}, "Ga": {"Vzz_1e21_V_per_m2": -1.8, "asymmetry": 0.0, "Vzz_axis": "along c", "isotope": "69Ga", "quadrupole_coupling_size_MHz": 7.44, "highest_NQR_line_MHz": 3.72}}}, "structure": {"cell": {"a": 5.784, "c": 21.184}, "sites": [["Ba", "4e", 0, 0, 0.1609], ["Sr", "4c", 0, 0.5, 0], ["Sr", "4e", 0, 0, 0.3357], ["Ga", "4d", 0, 0.5, 0.25]], "relaxed_in": "r²SCAN", "starting_structure": "a calculated one from the Alexandria database"}, "ground_state": {"method": "r²SCAN", "program": "dft", "energy_above_hull_meV_per_atom": 51, "magnetic_order": "none"}, "notes_on_the_results": {"notes": ["By Löwdin's projections, Ga's p orbital along the axis of Vzz holds 0.82 electrons, and the two across it 0.67 each on average. These counts move charge from anions to cations, so they compare only between sites with like neighbours, and to about 0.03 electron. In our tests an imbalance of under 0.2 electron followed the gradient poorly.", "At Ba, Sr1 and Sr2, a coarser mesh of k-points may change the gradient by up to a quarter, or by 0.04 × 10²¹ V/m² where it is small."]}, "run_times": {"this_property": ["r²SCAN single point with electric field gradients (8 atoms, 1,125 k-points): 14 s on 16 vCPUs (AMD EPYC).", "r²SCAN single point with electric field gradients (8 atoms, 512 k-points): 29 s on 4 vCPUs (AMD EPYC).", "r²SCAN single point (8 atoms, 243 k-points): 19 s on 4 vCPUs (AMD EPYC).", "Together these used 6.9 vCPU-minutes."]}}